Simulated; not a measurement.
{"formula": "Ba2MnSe3", "space_group": "Cmcm", "property": "refractive index and optical absorption", "method": {"name": "r²SCAN+rVV10 by independent particles, moved to HSE06's gap, without excitons, local fields, phonons or spin–orbit coupling", "program": "dft", "known_error": "We have no test on magnets, and in our tests on 54 other crystals with direct gaps over 1.2 eV, it missed the refractive index measured below the gap by 3% on average."}, "notes": ["In a magnet one shift for all transitions is crude, and those within an ion's own shell, which colour many such crystals, are missing.", "The onsets share the error of HSE06's gap. In our tests on eight chalcogenides of divalent manganese, HSE06 missed the measured gap by 0.3 eV on average, and was about 1 eV too narrow in the one oxide.", "The remaining notes are on the crystal's structure and ground state.", "Without a U, the gap in r²SCAN+rVV10 of a compound with moments on an open d shell can be several times too narrow.", "r²SCAN+rVV10 can choose the wrong magnetic order, or give one to a crystal that really has none."], "caution": "Some of these results are doubtful; see the notes after them.", "structure": {"cell": {"a": 4.423, "b": 13.909, "c": 12.553}, "sites": [["Ba", "4a", 0, 0, 0], ["Ba", "4c", 0, 0.2519, 0.25], ["Mn", "4c", 0, 0.5361, 0.25], ["Se", "4c", 0, 0.9346, 0.25], ["Se", "8f", 0, 0.3535, 0.5933]], "relaxed_in": "r²SCAN+rVV10", "starting_structure": "a calculated one from the Open Quantum Materials Database"}, "values": {"refractive_index_at_long_wavelengths": 2.27, "electronic_permittivity": 5.13, "refractive_index_at_589_nm": 2.41, "refractive_index_at_589_nm_by_polarisation": {"along a": 2.46, "along b": 2.36, "along c": 2.42}, "birefringence_at_long_wavelengths": 0.071, "birefringence_at_589_nm": 0.099, "abbe_number": null, "onset_of_direct_absorption_at_1_per_μm_eV": 3.02, "onset_above_band_gap_eV": 0.51, "onset_of_direct_absorption_at_10_per_μm_eV": 3.19, "direct_absorption_at_589_nm_per_μm": 0, "efficiency_of_an_ideal_solar_cell_0.5_μm_thick_by_direct_absorption_percent": 4.5}, "ground_state": {"method": "r²SCAN+rVV10", "program": "dft", "energy_above_hull_meV_per_atom": 79, "magnetic_order": "antiferromagnetic"}, "notes_on_the_results": {"notes": ["Every transition is moved up by 0.69 eV, which makes the least direct gap 2.51 eV, as in HSE06. That is also its band gap.", "The transition across r²SCAN+rVV10's least direct gap is forbidden or nearly so: its Kane energy 2|p|²/m is under 0.01 eV. The first transition at that point whose mean Kane energy is 1 eV or more lies 1.10 eV higher.", "Direct absorption that is under 1 per μm, but can still matter in a thick piece, begins at the least direct gap of 2.51 eV.", "Some polarisation reaches 1 per μm at 2.85 eV, and at 3.09 eV all of them do, a spread of 0.24 eV. By axis, it is first reached at 3.09 eV along a, 3.05 eV along b and 2.85 eV along c.", "Up to 10 eV, the mean ε₂, smoothed by 0.1 eV, has peaks of 6.1 at 4.9 eV and 6.8 at 6.9 eV.", "The mean index rises by 0.1434 from 656 to 486 nm, for an Abbe number of 9.9, which doesn't count, since the crystal absorbs at or near those wavelengths.", "Sunlight (AM1.5G) offers 6.0 mA/cm² above the band gap of 2.51 eV, of which a film 500 nm thick on a mirror, with no reflection at its front, absorbs 2.2. With only the radiative loss of a perfect absorber with that gap, a film's efficiency would be 4.5%.", "The order of its spins splits polarisations that the given structure makes alike, so the spread of the onsets is unsure, and the birefringence may owe something to that order.", "The remaining notes are on the crystal's structure and ground state.", "The crystal lies 79 meV per atom above another structure of this formula, a measured one (COD 4344296) in space group Pnma."]}, "run_times": {"this_property": ["HSE06 single point with band energies (24 atoms, 12 k-points, bands at 7 k-points, spin-polarised): 89 s on 32 vCPUs (AMD EPYC).", "r²SCAN+rVV10 single point with independent-particle optics (24 atoms, 48 k-points, 359 bands, k·p interpolation between the k-points, spin-polarised): 3.5 min on 16 vCPUs (AMD EPYC).", "r²SCAN+rVV10 single point with independent-particle optics (24 atoms, 48 k-points, 1 k-point for the optics, 107 empty bands, spin-polarised): 2.2 min on 16 vCPUs (AMD EPYC).", "Together these used 2.3 vCPU-hours."]}}